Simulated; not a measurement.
{"formula": "K3Fe5F15", "space_group": "Pbam", "property": "orbital make-up of the electronic states", "method": {"name": "r²SCAN+U (U = 2.5 eV on Fe), with Löwdin's projections of the states", "program": "our DFT code", "known_error": "In our tests on eleven compounds of Cr to Ni, VASP's U, which acts on other orbitals than our DFT code's, gave the d states 1 to 9 points more of the valence edge, in one made the lowest empty state another band's, and moved the d states' centre up by up to 0.4 eV and the anion's p down by up to 0.6 in the five where those were compared, while another choice of orbitals often changes a share by 10 to 60% of itself."}, "notes": ["Our DFT code projects the states on free atoms' orbitals, made orthogonal by Löwdin's method, and our own script averages over energy, so counts and shares are approximate.", "A shell's centre is the mean energy of the middle 80% of its filled states, over all its element's atoms, and its marks are the means around their 10% and 90% points. Its count includes its share of the bonds, so a formally empty shell has one too.", "What a shell has below the lowest energy that is counted, as in the 2s bands of N, O and F, is left out, so its count can be short.", "Energies are from the Fermi level, and states are counted down to −12 eV, or −17 for K 3p. A shell may have gaps between its marks, so its centre is a mean and needn't be a level. Weight in a distant band can pull a mark far out, and the centre too.", "The U lowers the filled states of the shell that it acts on and raises the empty ones, so these figures depend on its size.", "Densities of states are of both spins, and are converged to about 5%, except beside narrow peaks and in dips. Those at the Fermi level are averaged over about 0.1 eV, so beside a steep edge they take in its tail.", "The empty d shell of K isn't projected on, though those of Ca, Sr and Ba are. So the other atoms' figures take in part of that weight, and can read up to about a fifth higher than they would beside one of those three.", "Most metals' empty p shells aren't projected on, so their neighbours' counts and shares take in part of that weight.", "The remaining notes are on the crystal's structure and ground state.", "r²SCAN+U can choose the wrong magnetic order, or give one to a crystal that really has none.", "With a U, an order of the d orbitals can distort a crystal far more than it really does."], "caution": "The crystal's structure or ground state is in some doubt; see the notes after the results.", "values": {"filled_shells": {"K 3p": {"electrons_per_atom": 6.0, "centre_eV": -13.27, "lower_mark_eV": -13.4, "upper_mark_eV": -13.0}, "Fe 3d": {"electrons_per_atom": 5.9, "centre_eV": -5.21, "lower_mark_eV": -9.0, "upper_mark_eV": -1.3}, "F 2p": {"electrons_per_atom": 5.7, "centre_eV": -5.37, "lower_mark_eV": -7.3, "upper_mark_eV": -3.9}}, "states_at_the_fermi_level_per_eV_per_atom": 0.35, "mean_states_per_eV_per_atom_in_ranges_from_the_fermi_level": {"−1.5 to 0 eV": 0.087, "−0.3 to 0 eV": 0.43, "0 to 0.3 eV": 0.072, "0 to 1.5 eV": 0.14}, "shares_at_the_fermi_level_percent": {"Fe 3d": 93, "F 2p": 7}, "states_at_the_fermi_level_per_eV_per_atom_of_its_element": {"Fe 3d": 1.51, "F 2p": 0.036}}, "structure": {"cell": {"a": 12.637, "b": 12.838, "c": 7.958}, "sites": [["K", "4e", 0, 0, 0.2463], ["K", "8i", 0.1533, 0.3164, 0.2495], ["Fe", "2c", 0, 0.5, 0], ["Fe", "2d", 0, 0.5, 0.5], ["Fe", "4g", 0.0812, 0.7902, 0], ["Fe", "4g", 0.2147, 0.078, 0], ["Fe", "4h", 0.0794, 0.7906, 0.5], ["Fe", "4h", 0.2166, 0.0755, 0.5], ["F", "4f", 0, 0.5, 0.2422], ["F", "4g", 0.0058, 0.6512, 0], ["F", "4g", 0.0646, 0.1541, 0], ["F", "4g", 0.1331, 0.9362, 0], ["F", "4g", 0.1519, 0.4826, 0], ["F", "4g", 0.2234, 0.7316, 0], ["F", "4h", 0.0067, 0.6593, 0.5], ["F", "4h", 0.0634, 0.1492, 0.5], ["F", "4h", 0.1326, 0.9317, 0.5], ["F", "4h", 0.1537, 0.4781, 0.5], ["F", "4h", 0.22, 0.7307, 0.5], ["F", "8i", 0.078, 0.7942, 0.2559], ["F", "8i", 0.2054, 0.0836, 0.2513]], "relaxed_in": "r²SCAN+U (U = 2.5 eV on Fe)", "starting_structure": "a calculated one from the Materials Project"}, "ground_state": {"method": "r²SCAN+U", "program": "our DFT code", "energy_above_hull_meV_per_atom": 5, "magnetic_order": "ferrimagnetic"}, "notes_on_the_results": {"notes": ["Within 1.5 eV of the Fermi level the density of states, per eV and atom and averaged over about 0.1 eV, is highest (0.73) at +0.75 eV. It stays above half of that from +0.63 to +0.88 eV. Unaveraged, it is under 0.002, as in a gap or a very light band, from about −2.12 to −0.32 eV.", "The remaining notes are on the crystal's structure and ground state.", "The crystal's relaxation began in space group Pba2 with 46 atoms in the primitive cell, and didn't keep that symmetry.", "The electrons with a U may settle in several states, and this is the lowest that a search found in this cell.", "The ground state's Fermi level lies about 0.3 eV above a gap of about 1.8 eV, with 12 electrons between them for every 92 atoms, and less than 0.1 eV below a gap of about 0.6 eV, with 2 holes between them for every 92 atoms.", "The crystal comes out as a metal with its U, which suits insulators: a U favours moments, and an order of charges or orbitals that would open a gap can be missed."]}, "run_times": {"this_property": ["Our DFT code, r²SCAN+U single point with density of states (92 atoms, 45 k-points, 270-point k-mesh for the density of states, spin-polarised): 36 min on 16 vCPUs (AMD EPYC)."]}}